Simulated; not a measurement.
{"formula": "Ca2HfZrN4", "space_group": "P2/m", "property": "Seebeck coefficient against doping and temperature", "of": {"carriers": "holes"}, "method": {"name": "Boltzmann equation at a constant relaxation time, on HSE06's bands with spin–orbit coupling, as our own script fitted them to its levels and r²SCAN's", "program": "The DFT code and BoltzTraP2 26.3.1", "known_error": "In our tests on 16 doped crystals with gaps under 1 eV in r²SCAN, it missed 66 measured coefficients by 20 μV/K in the median, and nine in ten by under 70."}, "notes": ["BoltzTraP2 interpolated the bands from 442 k-points that symmetry leaves distinct, and misses further points near the edges by about 1 meV.", "Each mass is that of one parabolic band with as many holes and the same conductivity or Seebeck coefficient.", "The values without an axis are for grains of all orientations side by side. In so low a symmetry the axes are the conductivity's principal ones, which are found anew at each doping and temperature.", "While one sign of carrier conducts, the coefficient depends on how the relaxation time changes with energy, and not on its length. The second set of values has scattering in proportion to the density of states, which in doped crystals missed measurements by more, nearly always falling short, and sometimes had the wrong sign.", "Doping only moves the Fermi level in the static crystal's bands, which is crude at 10²¹ per cm³. Phonon drag and polarons are left out, and whether the crystal can be so doped or so heated isn't calculated."], "structure": {"cell": {"a": 5.706, "b": 3.294, "c": 5.904, "beta": 108.8}, "sites": [["Ca", "1a", 0, 0, 0], ["Ca", "1e", 0.5, 0.5, 0], ["Hf", "1f", 0, 0.5, 0.5], ["Zr", "1g", 0.5, 0, 0.5], ["N", "2m", 0.236, 0, 0.7137], ["N", "2n", 0.26, 0.5, 0.2859]], "relaxed_in": "r²SCAN", "starting_structure": "a calculated one from the Alexandria database"}, "values": {"net_doping_per_cm3": [1e+18, 1e+19, 1e+20, 1e+21], "seebeck_coefficient_microvolt_per_K": {"300 K": [424, 239, 108, 34], "600 K": [551, 356, 181, 71], "900 K": [623, 427, 241, 112]}, "seebeck_coefficient_with_scattering_by_density_of_states_microvolt_per_K": {"300 K": [337, 155, 55, -9], "600 K": [455, 263, 107, -1], "900 K": [525, 330, 151, 18]}, "seebeck_coefficient_by_axis_microvolt_per_K": {"best conducting": {"300 K": [422, 238, 108, 29], "600 K": [549, 354, 180, 65], "900 K": [619, 423, 236, 106]}, "second": {"300 K": [423, 239, 109, 28], "600 K": [550, 356, 180, 65], "900 K": [620, 424, 237, 105]}, "third": {"300 K": [430, 243, 105, 51], "600 K": [555, 360, 187, 92], "900 K": [638, 442, 258, 132]}}, "conductivity_over_relaxation_time_1e18_per_ohm_m_s": {"300 K": [0.055, 0.53, 4.9, 35], "600 K": [0.049, 0.49, 4.6, 34], "900 K": [0.044, 0.44, 4.2, 32]}, "conductivity_over_relaxation_time_by_axis_1e18_per_ohm_m_s": {"best conducting": {"300 K": [0.068, 0.66, 6.0, 40], "600 K": [0.06, 0.6, 5.7, 39], "900 K": [0.053, 0.53, 5.1, 37]}, "second": {"300 K": [0.067, 0.65, 5.9, 40], "600 K": [0.06, 0.59, 5.6, 39], "900 K": [0.053, 0.53, 5.1, 37]}, "third": {"300 K": [0.03, 0.29, 2.7, 24], "600 K": [0.027, 0.27, 2.6, 24], "900 K": [0.026, 0.26, 2.5, 23]}}, "undoped_seebeck_coefficient_microvolt_per_K": {"900 K": -287}, "undoped_seebeck_coefficient_with_scattering_by_density_of_states_microvolt_per_K": {"900 K": -243}, "undoped_seebeck_coefficient_by_axis_microvolt_per_K": {"best conducting": {"900 K": -212}, "second": {"900 K": -198}, "third": {"900 K": -498}}, "undoped_conductivity_over_relaxation_time_1e18_per_ohm_m_s": {"900 K": 0.0016}, "undoped_conductivity_over_relaxation_time_by_axis_1e18_per_ohm_m_s": {"best conducting": {"900 K": 0.0017}, "second": {"900 K": 0.0017}, "third": {"900 K": 0.0013}}, "undoped_carriers_of_each_sign_per_cm3": {"900 K": 1.2e+16}, "fermi_level_below_the_valence_band_top_eV": {"300 K": [-0.06, 0.01, 0.11, 0.37], "600 K": [-0.18, -0.06, 0.09, 0.35], "900 K": [-0.34, -0.16, 0.04, 0.32]}, "conductivity_mass_in_electron_masses": {"300 K": [0.51, 0.53, 0.58, 0.81], "600 K": [0.57, 0.58, 0.61, 0.83], "900 K": [0.64, 0.64, 0.67, 0.88]}, "seebeck_mass_in_electron_masses": {"300 K": [0.58, 0.62, 0.85, 1.1], "600 K": [0.78, 0.79, 0.88, 1.2], "900 K": [0.91, 0.92, 0.97, 1.4]}, "highest_power_factor_over_relaxation_time_1e10_W_per_m_K2_s": {"300 K": 5.8, "600 K": 17, "900 K": 40}, "doping_at_that_power_factor_per_cm3": {"300 K": 1e+20, "600 K": 1e+21, "900 K": 1e+21}, "seebeck_coefficient_at_that_power_factor_microvolt_per_K": {"300 K": 94, "600 K": 71, "900 K": 112}, "with_a_coefficient_of_at_least_100_microvolt_per_K": {"highest_power_factor_over_relaxation_time_1e10_W_per_m_K2_s": {"300 K": 5.8, "600 K": 17}, "doping_at_that_power_factor_per_cm3": {"300 K": 1e+20, "600 K": 2e+20}, "seebeck_coefficient_at_that_power_factor_microvolt_per_K": {"300 K": 101, "600 K": 126}}, "gap_of_these_bands_eV": 1.37}, "ground_state": {"method": "r²SCAN", "program": "dft", "energy_above_hull_meV_per_atom": 1, "magnetic_order": "none"}, "notes_on_the_results": {"notes": ["The bands are r²SCAN's, corrected by a fit to HSE06's own levels at 60 k-points. Near the edges the fit misses a point that is left out of it by about 3 meV, on average.", "The bands have a gap of 1.37 eV, against a gap of 0.80 eV in r²SCAN with spin–orbit coupling.", "Within 0.3 eV of their top, the valence bands have maxima at Γ (one valley) and at Γ (one valley, 0.07 eV lower).", "The undoped values hang on the gap, and the coefficient above all on the assumption that electrons and holes have the same relaxation time. At 900 K they hold only for a perfect crystal, since a real one's defects can outnumber so few carriers. At 300 and 600 K the gap is too wide for the sums to give them.", "The highest power factor is sought among the dopings of 10¹⁷ to 10²¹ per cm³ that give the coefficient the carriers' own sign, and leave the Fermi level within 0.5 eV of the gap. At 600 and 900 K it is still rising at one of those limits. At 300 and 600 K its coefficient is under 100 μV/K in size, so the carriers' own conduction of heat would leave a poor thermoelectric.", "The remaining notes are on the crystal's structure and ground state.", "At its size, the gap in r²SCAN is typically 20 to 40% too narrow, by our tests, and can be under half the real one."]}, "run_times": {"this_property": ["r²SCAN+SOC single point with band energies, 5 runs (8 atoms, 168 k-points): from 10 s (bands at 18 k-points) to 22 s (bands at 103 k-points) on 16 vCPUs (AMD EPYC), summing to 93 s.", "Gaussian-process model of a hybrid's correction to the bands, 3 runs: 1 s each on 4 vCPUs, summing to 3 s.", "HSE06+SOC single point with band energies, 2 runs (8 atoms, 48 k-points, light settings): 40 s (bands at 19 k-points) and 41 s (bands at 23 k-points) on 16 vCPUs (AMD EPYC).", "BoltzTraP2, band interpolation and Boltzmann transport (8 atoms, 7 bands, 442 irreducible k-points): 12 s on 4 vCPUs (AMD EPYC).", "BoltzTraP2, band interpolation and search for valleys (8 atoms, 7 bands, 442 irreducible k-points): 5 s on 4 vCPUs (Intel Xeon).", "Together these used 48 vCPU-minutes."]}}